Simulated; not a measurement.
{"formula": "Na4Ag3BaF12", "space_group": "Im-3", "property": "refractive index and optical absorption", "method": {"name": "r²SCAN by independent particles, moved to HSE06's gap, without excitons, local fields, phonons or spin–orbit coupling", "program": "dft", "known_error": "We have no test on magnets, and in our tests on 54 other crystals with direct gaps over 1.2 eV, it missed the refractive index measured below the gap by 3% on average."}, "notes": ["In a magnet one shift for all transitions is crude, and those within an ion's own shell, which colour many such crystals, are missing.", "The onsets share the error of HSE06's gap. We have no test on such magnets, and in our tests on 44 magnetic insulators of 3d metals HSE06 missed the measured gap by 0.7 eV on average.", "The remaining notes are on the crystal's structure and ground state.", "r²SCAN can choose the wrong magnetic order, or give one to a crystal that really has none."], "caution": "The crystal's structure or ground state is in some doubt; see the notes after the results.", "structure": {"cell": {"a": 8.236}, "sites": [["Na", "8c", 0.25, 0.25, 0.25], ["Ag", "6b", 0, 0.5, 0.5], ["Ba", "2a", 0, 0, 0], ["F", "24g", 0, 0.1655, 0.3071]], "relaxed_in": "r²SCAN", "starting_structure": "a calculated one from the Alexandria database"}, "values": {"refractive_index_at_long_wavelengths": 1.58, "electronic_permittivity": 2.5, "refractive_index_at_589_nm": 1.61, "abbe_number": 29, "onset_of_direct_absorption_at_1_per_μm_eV": 4.0, "onset_above_band_gap_eV": 0.89, "onset_of_direct_absorption_at_10_per_μm_eV": 5.12, "direct_absorption_at_589_nm_per_μm": 0, "efficiency_of_an_ideal_solar_cell_0.5_μm_thick_by_direct_absorption_percent": 0.0}, "ground_state": {"method": "r²SCAN", "program": "dft", "energy_above_hull_meV_per_atom": 0, "magnetic_order": "ferromagnetic", "kind_of_order_is_decided_in_this_method": false}, "notes_on_the_results": {"notes": ["Every transition is moved up by 1.75 eV, which makes the least direct gap 3.97 eV, as in HSE06. The band gap in HSE06 is 3.11 eV, and without a phonon or the flip of a spin nothing is absorbed between the two.", "The transition across r²SCAN's least direct gap, at Γ, is forbidden or nearly so: its Kane energy 2|p|²/m is under 0.01 eV. The first transition at that point whose mean Kane energy is 1 eV or more lies 1.43 eV higher.", "Up to 11 eV, the mean ε₂, smoothed by 0.1 eV, has peaks of 0.25 at 4.5 eV, 2.4 at 5.4 eV and 3.6 at 5.9 eV.", "Sunlight (AM1.5G) offers 1.3 mA/cm² above the band gap of 3.11 eV, of which a film 500 nm thick on a mirror, with no reflection at its front, absorbs 0.0 by direct transitions. With only the radiative loss of a perfect absorber with that gap, a film's efficiency would be 0.0%.", "The remaining notes are on the crystal's structure and ground state.", "The magnetic order is undecided, since the lowest states are too close to rank with confidence.", "Without a U, the gap in r²SCAN of a compound with moments on an open d shell can be several times too narrow."]}, "run_times": {"this_property": ["HSE06 single point with band energies (20 atoms, 3×3×3 k-mesh, bands at 4 k-points, spin-polarised): 40 s on 16 vCPUs (Intel Xeon).", "r²SCAN single point with independent-particle optics (20 atoms, 6×6×6 k-mesh, 161 bands, k·p interpolation between the k-points, spin-polarised): 32 s on 16 vCPUs (Intel Xeon).", "r²SCAN single point with independent-particle optics (20 atoms, 6×6×6 k-mesh, 1 k-point for the optics, 34 empty bands, spin-polarised): 31 s on 16 vCPUs (Intel Xeon).", "Together these used 27 vCPU-minutes."]}}